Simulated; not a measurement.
{"material": "A free film of monoclinic (P2₁/c) HfO2 with (111) faces, 6 layers of cations thick, at its crystal's own lattice, bare, doped with 1 × (1 Ti for Hf) in the cell", "series": ["A free film of HfO2, 6 layers of cations thick, with 4 in each, at its crystal's own lattice, doped with 1 × (1 Ti for Hf) in the cell. What changes is the phase and its face.", "A free film of monoclinic (P2₁/c) HfO2 with (111) faces, 6 layers of cations thick, at its crystal's own lattice, bare, doped with 1 × (a dopant's neutral group) in the cell. What changes is the dopant.", "A free film of a compound in the phase monoclinic (P2₁/c) with (111) faces, 6 layers of cations thick, at its crystal's own lattice, bare, doped with 1 × (1 Ti for the host's cation) in the cell. What changes is the compound."], "method": "Plane-wave PAW DFT in VASP 6.6.1, with static nuclei and a 600 eV cutoff, on a neutral periodic film of Hf23TiO48 with 14 Å of vacuum and a dipole correction. It was cut from the crystal's r²SCAN+rVV10 structure (indexed on a cell of 5.087, 5.183 and 5.249 Å at 90.0°, 99.3° and 90.0°), with a face of 7.262 × 7.377 Å at 114.9°. Energies are on a 1×2 k-mesh that is shifted off Γ. Levels are on a 2×2 one with Γ, which can miss a band's edge, and so are HSE06's energies, as differences from r²SCAN+rVV10's. One-shot HSE06 is HSE06's energy and levels on r²SCAN+rVV10's orbitals, without self-consistency. There is no vibrational energy, substrate or electrode. The cell has 24 cation sites, 4 in each layer, so the dopants aren't dilute. At each depth the learned potential PET-MAD, with an electrostatic term of ours, searched their sites and surroundings, from the undoped film's r²SCAN+rVV10 structure. The dopants stay in the named layers of cations, or for an anion beside them, and anything that only balances their charge may lie about a layer further. The middle is only 2 layers under a face's, so it isn't the bulk. It is both central layers, which dopants may share, so the sign of the vacuum's step there can depend on which the search took. r²SCAN+rVV10 relaxed the lowest few, with every atom free and steps from PET-MAD, and the other functionals' values are single points on the lowest that keeps the phase, or failing that the lowest. For the solution energy the undoped film takes up 1 cation of rutile TiO2 and gives off 1 cation of monoclinic HfO2. By our own mark, a doped film keeps its phase if the bonds of the half of its cations that lie furthest from the dopants are, as vectors, within 0.16 Å of the undoped film's on average.", "known_errors": ["r²SCAN+rVV10's segregation energies, against 4 estimated from annealed surfaces (Y in ZrO2 and Al2O3, Ca in MgO and Mg in Al2O3): 143% off on average (our mark is 50%), and 3 are too large in size; 4 of 4 have the right sign. This missed our marks. Their trends across dopants, and the solution energies, are unchecked.", "The crystals' ionisation energies in HSE06, one-shot or self-consistent, against 9 from photoemission on oxides and GaN: 7% off on average (our mark is 10%), and 3 are too large in size; the changes between them are 71% off (mark 50%), and 24 of 27 go the right way. This missed our marks.", "A search with twice the effort, from another seed, found a lower form, by over 0.05 eV a cell, in 3 of 35 of the dopants' depths that keep their phase. The largest gain was 1.05 eV a cell, or 70% of their mean solution energy.", "In PBEsol, Quantum ESPRESSO's energies for each area differ from VASP's by 1.1% on average, in 82 of our bare films.", "On average over the 348 of our bare HfO2 films that had both, one-shot HSE06 differs from self-consistent HSE06 by 0.3% in the energy for each area, +0.05 eV (+0.6%) in the ionisation energy and +0.13 eV (+2.5%) in the gap.", "Another code, our DFT code, with its own PAW files, puts the polar, antipolar and tetragonal crystals' r²SCAN+rVV10 energies over the monoclinic's within 2.1 meV per cation of VASP's, and within 3.5%.", "A dopant's own empty level may be further off. One-shot gaps are wider than self-consistent ones by 10% in TiO2, 32% in CeO2, and within 5% of them in our other compounds that had both.", "A doped film often has several nearly tied forms, and which is lowest can change the vacuum's step by 1 eV, or as much as its whole size."], "thickness_at_the_crystal's_density_nm": 1.69, "segregation_energy_eV_per_Ti": {"about": "The film's energy with the dopants there, over that with them in its middle.", "in the top layer": {"r²SCAN+rVV10": -0.301, "r²SCAN": -0.313, "PBEsol": -0.321, "LDA": -0.303, "one-shot HSE06": -0.383, "methods_agree_on_the_sign": "yes"}, "in the second layer": {"r²SCAN+rVV10": -0.133, "r²SCAN": -0.133, "PBEsol": -0.129, "LDA": -0.138, "one-shot HSE06": -0.146, "methods_agree_on_the_sign": "yes"}}, "about_the_edges": "Against the vacuum beside each face. The film's own edges are its last filled and first empty levels, wherever in the film they lie.", "the_undoped_film's_own_edges_eV": {"r²SCAN+rVV10": {"top": {"ionisation_energy": 7.18, "electron_affinity": 2.7}, "bottom": {"ionisation_energy": 7.18, "electron_affinity": 2.7}, "gap": 4.48}, "one-shot HSE06": {"top": {"ionisation_energy": 7.93, "electron_affinity": 2.24}, "bottom": {"ionisation_energy": 7.93, "electron_affinity": 2.24}, "gap": 5.69}}, "about_the_sites": "Coordinations are Hoppe's effective ones, with their weighted bond lengths, and charges are Bader's.", "with_the_dopants": {"in the top layer": {"search": "PET-MAD relaxed 177 starts, of which 0 left the phase, and r²SCAN+rVV10 relaxed 3. Of PET-MAD's starts, 3 came from the forms that like dopants or hosts take. The others ended +0.00 and +0.00 eV from this one.", "r²SCAN+rVV10_change_in_the_bonds_far_from_them_A": 0.01, "that_change_in_each_layer_from_the_top_A": [0.19, 0.04, 0.01, 0.01, 0.0, 0.0], "solution_energy_eV_per_Ti": {"r²SCAN+rVV10": -0.012, "r²SCAN": -0.017, "PBEsol": -0.074, "LDA": -0.043, "one-shot HSE06": -0.027, "methods_agree_on_the_sign": "too close to tell"}, "change_from_the_undoped_film_in_the_top's_vacuum_over_the_bottom's_eV": {"r²SCAN+rVV10": 0.25, "r²SCAN": 0.26, "PBEsol": 0.23, "LDA": 0.23}, "the_film's_own_edges_eV": {"r²SCAN+rVV10": {"top": {"ionisation_energy": 7.44, "electron_affinity": 3.82}, "bottom": {"ionisation_energy": 7.18, "electron_affinity": 3.56}, "gap": 3.62}, "one-shot HSE06": {"top": {"ionisation_energy": 8.19, "electron_affinity": 2.83}, "bottom": {"ionisation_energy": 7.93, "electron_affinity": 2.58}, "gap": 5.35}}, "r²SCAN+rVV10_sites": [{"what": "Ti", "depth_under_the_top_layer_A": 0.04, "coordination": 3.8, "bond_A": 1.862, "bader_charge_e": 2.26}]}, "in the second layer": {"search": "PET-MAD relaxed 176 starts, of which 0 left the phase, and r²SCAN+rVV10 relaxed 3. Of PET-MAD's starts, 2 came from the forms that like dopants or hosts take. The others ended +0.05 and +0.25 eV from this one.", "r²SCAN+rVV10_change_in_the_bonds_far_from_them_A": 0.0, "that_change_in_each_layer_from_the_top_A": [0.05, 0.07, 0.03, 0.01, 0.0, 0.0], "solution_energy_eV_per_Ti": {"r²SCAN+rVV10": 0.156, "r²SCAN": 0.163, "PBEsol": 0.118, "LDA": 0.122, "one-shot HSE06": 0.21, "methods_agree_on_the_sign": "yes"}, "change_from_the_undoped_film_in_the_top's_vacuum_over_the_bottom's_eV": {"r²SCAN+rVV10": 0.13, "r²SCAN": 0.13, "PBEsol": 0.11, "LDA": 0.11}, "the_film's_own_edges_eV": {"r²SCAN+rVV10": {"top": {"ionisation_energy": 7.18, "electron_affinity": 3.95}, "bottom": {"ionisation_energy": 7.05, "electron_affinity": 3.82}, "gap": 3.24}, "one-shot HSE06": {"top": {"ionisation_energy": 7.93, "electron_affinity": 2.97}, "bottom": {"ionisation_energy": 7.8, "electron_affinity": 2.85}, "gap": 4.95}}, "r²SCAN+rVV10_sites": [{"what": "Ti", "depth_under_the_top_layer_A": 3.03, "coordination": 5.6, "bond_A": 1.99, "bader_charge_e": 2.34}]}, "in the middle": {"search": "PET-MAD relaxed 178 starts, of which 0 left the phase, and r²SCAN+rVV10 relaxed 2. Of PET-MAD's starts, 4 came from the forms that like dopants or hosts take. The others ended +0.05 eV from this one.", "r²SCAN+rVV10_change_in_the_bonds_far_from_them_A": 0.01, "that_change_in_each_layer_from_the_top_A": [0.01, 0.01, 0.03, 0.07, 0.04, 0.02], "solution_energy_eV_per_Ti": {"r²SCAN+rVV10": 0.289, "r²SCAN": 0.296, "PBEsol": 0.247, "LDA": 0.26, "one-shot HSE06": 0.356, "methods_agree_on_the_sign": "yes"}, "change_from_the_undoped_film_in_the_top's_vacuum_over_the_bottom's_eV": {"r²SCAN+rVV10": 0.2, "r²SCAN": 0.2, "PBEsol": 0.19, "LDA": 0.18}, "the_film's_own_edges_eV": {"r²SCAN+rVV10": {"top": {"ionisation_energy": 7.18, "electron_affinity": 4.08}, "bottom": {"ionisation_energy": 6.97, "electron_affinity": 3.88}, "gap": 3.09}, "one-shot HSE06": {"top": {"ionisation_energy": 7.93, "electron_affinity": 3.1}, "bottom": {"ionisation_energy": 7.72, "electron_affinity": 2.9}, "gap": 4.83}}, "r²SCAN+rVV10_sites": [{"what": "Ti", "depth_under_the_top_layer_A": 8.62, "coordination": 5.8, "bond_A": 2.01, "bader_charge_e": 2.34}]}}, "r²SCAN+rVV10_structure_with_the_dopants_in_the_top_layer": {"cell_A": [[7.262, 0.0, 0.0], [-3.105, 6.691, 0.0], [0.0, 0.0, 30.3]], "fractional_positions": {"O": "0.9693 0.5926 0.7686; 0.6071 0.6909 0.7570; 0.6121 0.1714 0.7557; 0.1850 0.3430 0.7548; 0.8311 0.0183 0.7145; 0.2196 0.8836 0.7135; 0.7528 0.4996 0.6987; 0.3914 0.6169 0.6913; 0.3421 0.2592 0.6784; 0.9873 0.3530 0.6693; 0.5411 0.0016 0.6636; 0.9386 0.8358 0.6560; 0.1766 0.6783 0.6215; 0.5733 0.5154 0.6152; 0.1227 0.1627 0.6091; 0.7833 0.2694 0.5995; 0.6917 0.9011 0.5863; 0.3524 0.0119 0.5779; 0.8986 0.6603 0.5687; 0.2951 0.4977 0.5629; 0.5390 0.3329 0.5290; 0.9370 0.1686 0.5230; 0.4858 0.8224 0.5158; 0.1468 0.9302 0.5068; 0.0540 0.5592 0.4929; 0.7147 0.6675 0.4840; 0.2632 0.3185 0.4767; 0.6617 0.1574 0.4706; 0.9038 0.9910 0.4365; 0.3014 0.8303 0.4310; 0.8488 0.4798 0.4220; 0.5060 0.5878 0.4140; 0.4208 0.2222 0.3996; 0.0791 0.3270 0.3910; 0.6254 0.9723 0.3844; 0.0257 0.8150 0.3778; 0.2620 0.6522 0.3432; 0.6644 0.5004 0.3371; 0.2131 0.1392 0.3297; 0.8583 0.2394 0.3231; 0.8027 0.8812 0.3064; 0.4461 0.9860 0.3015; 0.9820 0.6095 0.2861; 0.3798 0.4750 0.2844; 0.6088 0.3034 0.2487; 0.0333 0.1771 0.2425; 0.5855 0.7994 0.2402; 0.2317 0.9026 0.2314", "Hf": "0.9004 0.3399 0.7368; 0.9052 0.7688 0.7283; 0.5090 0.8995 0.7277; 0.2603 0.9896 0.6470; 0.8283 0.0580 0.6421; 0.2852 0.4574 0.6348; 0.8517 0.5285 0.6326; 0.6205 0.6442 0.5513; 0.1862 0.7197 0.5490; 0.6510 0.1146 0.5440; 0.2163 0.1874 0.5409; 0.9846 0.3016 0.4586; 0.5497 0.3757 0.4558; 0.0143 0.7714 0.4508; 0.5803 0.8461 0.4485; 0.3488 0.9617 0.3671; 0.9111 0.0315 0.3634; 0.3735 0.4331 0.3578; 0.9430 0.5055 0.3539; 0.6984 0.6063 0.2735; 0.2934 0.7201 0.2708; 0.7556 0.0935 0.2649; 0.2922 0.1557 0.2627", "Ti": "0.4239 0.4343 0.7292"}}, "run_times": ["a crystal's r²SCAN+rVV10 relaxation in VASP, with steps from PET-MAD (12 atoms): 473 s on 16 vCPUs (AMD EPYC).", "a search of the faces with the learned potential PET-MAD, 2 runs (72 atoms): 221 to 235 s each on 16 vCPUs (Intel Xeon).", "a film's r²SCAN+rVV10 relaxation in VASP, with steps from PET-MAD, 10 runs (72 atoms): 722 to 3,103 s each on 16 vCPUs (AMD EPYC, Intel Xeon).", "a search of the dopants' sites with the learned potential PET-MAD, 6 runs (72 atoms): 135 to 206 s each on 32 vCPUs (AMD EPYC, Intel Xeon).", "a search of the dopants' sites with the learned potential PET-MAD, 3 runs (72 atoms): 64 to 76 s each on 8 vCPUs (AMD EPYC).", "a film's single points in VASP, in r²SCAN+rVV10, r²SCAN, PBEsol and the LDA, with Bader's charges by critic2, 4 runs (72 atoms): 1,295 to 3,336 s each on 16 vCPUs (AMD EPYC, Intel Xeon).", "a film's one-shot HSE06 single point in VASP, after one in r²SCAN+rVV10, 4 runs (72 atoms): 1,487 to 1,911 s each on 32 vCPUs (AMD EPYC).", "a crystal's single points in VASP, in r²SCAN+rVV10, r²SCAN, PBEsol and the LDA, with Bader's charges by critic2, 2 runs (6 to 12 atoms): 170 to 330 s each on 8 vCPUs (AMD EPYC).", "a crystal's one-shot HSE06 single point in VASP, after one in r²SCAN+rVV10, 3 runs (6 to 12 atoms): 135 to 345 s each on 8 vCPUs (AMD EPYC).", "a crystal's r²SCAN+rVV10 relaxation in VASP, with steps from PET-MAD (6 atoms): 218 s on 8 vCPUs (AMD EPYC).", "a crystal's single points in VASP, in r²SCAN+rVV10, r²SCAN, PBEsol and the LDA, with Bader's charges by critic2 (12 atoms): 176 s on 16 vCPUs (AMD EPYC)."]}